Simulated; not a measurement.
{"formula": "Ta3N5", "space_group": "Cmcm", "property": "a dopant's or impurity's charge states, levels and formation energy", "of": {"defect": "interstitial Na"}, "series": ["Guests between the atoms in Ta3N5 (Cmcm)", "Na between the atoms in different crystals"], "results": {"r²SCAN": {"method": {"name": "r²SCAN supercell at one k-point, searched from several starting structures in PBEsol, corrected for its size, and set against HSE06's band edges, with the energies of the states that are stable or nearly so from a larger supercell of 160 atoms", "program": "VASP 6.6.1 for the supercells and the alignment of the band edges, and our DFT code for the host's permittivities, gap in HSE06 and competing phases, with our own scripts for the search, the relaxations and the size correction", "known_error": "As it's run here, against 10 measured levels of interstitials (all in Si or Ge), this method was 0.08 eV off on average, or 7% of the gap (18% at worst), where guessing mid-gap is 27% off. Any that it didn't find in the gap (2) count as at its edge. That passed our mark. The tests of the method as it's run here weren't blind: the calculation, and our rules for which values count, were refined after results on those cases had been seen, though nothing was fitted to them. Formation energies were checked only for 8 interstitial 3d metals in Si, and were 0.43 eV (16%) from measured ones on average, and mostly too low.", "formation_energies": "They are VASP's, all raised by 0.03 eV, which is our DFT code's difference from it on single points at a charge of +1, each with its own elements. That is because VASP's PAW files here are lighter."}, "values": {"host_band_gap_in_HSE06_eV": 2.27, "stable_charges": [1, 0], "transition_levels": [{"charges": "+1/0", "rests_on": "a hydrogen-like model with r²SCAN's band mass", "above_valence_band_eV": 2.27, "below_conduction_band_eV": 0.0, "kind": "shallow donor"}], "formation_energy_with_fermi_level_at_valence_band_top_eV": {"+1": -1.91, "0": 0.36}, "formation_energy_with_fermi_level_in_mid_gap_eV": -0.77, "growth_for_these_energies": {"chemical_potentials_from_elements_at_0_K_eV": {"Na": -0.72}, "in_equilibrium_with": ["solid NaTaN₂ from the Materials Project", "solid TaN from the Materials Project"]}}, "bader_charges": {"method": "Bader's partition of r²SCAN's density in our DFT code, on VASP's structures and spins, in units of e. They are usually much smaller than formal charges.", "by_the_cell's_charge": {"+1": {"guest": 0.84, "nearest_neighbours": [{"element": "N", "count": 7, "mean_charge": -1.64, "in_the_perfect_crystal": -1.61}]}}}, "second_code": {"method": "Our DFT code repeated the stable states in r²SCAN as single points on VASP's structures and spins, with its own PAW files and its own energies of the elements. It then searched each for a lower electronic state, with the spin free and the atoms held. The structures, the band edges, any change in a larger supercell and any hydrogen-like estimate are taken from the first calculation, so those aren't checked.", "formation_energy_from_the_elements_in_mid_gap": {"VASP_eV": -1.52, "dft_eV": -1.5, "difference_as_percent": 1.8}, "search_by_charge": {"+1": "It found no state more than 0.05 eV lower."}}}, "HSE06": {"method": {"name": "HSE06 supercell at one k-point, with the atoms relaxed from where r²SCAN left them after a search in PBEsol, and corrected for its size, with r²SCAN's changes of energy in a larger supercell of 160 atoms", "program": "Our DFT code, after the semilocal runs in VASP 6.6.1, with our own scripts for the search, the relaxations and the size correction", "known_error": "As it's run here, against 9 measured levels of interstitials (all in Si or Ge), this method was 0.13 eV off on average, or 12% of the gap (28% at worst), where guessing mid-gap is 26% off. Any that it didn't find in the gap (2) count as at its edge. That missed our pass mark, since it lacked over a fifth of the levels. It gave no value for 1 more. The tests of the method as it's run here weren't blind: the calculation, and our rules for which values count, were refined after results on those cases had been seen, though nothing was fitted to them."}, "values": {"host_band_gap_eV": 2.27, "stable_charges": [1, 0], "transition_levels": [{"charges": "+1/0", "rests_on": "a hydrogen-like model with r²SCAN's band mass", "above_valence_band_eV": 2.27, "below_conduction_band_eV": 0.0, "kind": "shallow donor"}]}}, "DD-RSH-CAM": {"method": {"name": "DD-RSH-CAM supercell at one k-point, with the atoms relaxed from where r²SCAN left them after a search in PBEsol, and corrected for its size, with r²SCAN's changes of energy in a larger supercell of 160 atoms", "program": "Our DFT code, after the semilocal runs in VASP 6.6.1, with our own scripts for the search, the relaxations and the size correction", "known_error": "As it's run here, against 9 measured levels of interstitials (all in Si or Ge), this method was 0.23 eV off on average, or 20% of the gap (54% at worst), and mostly too high, where guessing mid-gap is 26% off. Any that it didn't find in the gap (2) count as at its edge. That missed our pass mark, since it lacked over a fifth of the levels. It gave no value for 1 more. The tests of the method as it's run here weren't blind: the calculation, and our rules for which values count, were refined after results on those cases had been seen, though nothing was fitted to them."}, "values": {"host_band_gap_eV": 2.31, "stable_charges": [1, 0], "transition_levels": [{"charges": "+1/0", "rests_on": "a hydrogen-like model with r²SCAN's band mass", "above_valence_band_eV": 2.31, "below_conduction_band_eV": 0.0, "kind": "shallow donor"}]}}}, "agreement": "The functionals r²SCAN, HSE06 and DD-RSH-CAM agree that this defect can turn positive (a donor level), and that it is stable at a charge of +1 and 0. A level counts here however deep it is, and needn't dope the crystal. The one level that can be compared is (+1/0): r²SCAN, HSE06 and DD-RSH-CAM make it shallow by the same hydrogen-like model, and differ by under 1% of the gap. These results aren't independent: the hybrids start from r²SCAN's structures and spins, or from each other's, and try no other charge, and r²SCAN takes HSE06's band edges.", "formation_energy_from_the_elements_in_mid_gap": {"about": "The guest comes from its element at 0 K, and any atom that it replaces returns to its own, so no compound limits their chemical potentials. The Fermi level is in the middle of HSE06's gap, and each method has its own lowest charge there. The elements have r²SCAN's structures and magnetic orders in each method, but for weak moments and moves worth under 0.05 eV, and any change that r²SCAN found in a larger supercell is added in each. Unless it's noted otherwise, the r²SCAN and rev-vdW-DF2 values are VASP's, shifted by our DFT code's difference from it on single points in r²SCAN. The HSE06 value comes from the same code and supercells as its levels, with no dispersion forces. The rev-vdW-DF2 value comes from single points in VASP on r²SCAN's structures and spins, at each charge within 0.5 eV of the lowest in r²SCAN. HSE06's and rev-vdW-DF2's formation energies haven't been checked against measurements.", "r²SCAN": {"program": "VASP, shifted towards our DFT code", "charge": 1, "energy_eV": -1.5}, "HSE06": {"program": "our DFT code", "charge": 1, "energy_eV": -1.36, "by_charge_with_fermi_level_at_valence_band_top_eV": {"+1": -2.5}}, "rev-vdW-DF2": {"program": "VASP, shifted towards our DFT code", "charge": 1, "energy_eV": -1.33}, "agreement": {"on_the_sign": "they agree", "spread_eV": 0.17, "spread_as_percent_of_the_mean_size": 12}}, "explaining_quantities": {"about": "These are for the first supercell, and the charges that came out stable, except those whose energy is only an estimate. Each functional relaxes from the last one's structure, and stops once it's predicted to gain under 8 meV more (16 in r²SCAN, after its first step), so distances may be a few hundredths of an Å off its own minimum, or still the last one's. One k-point can split bonds that should be equal, by as much as 6% for a soft centre in a narrow gap, and so a splitting of that size doesn't show a real distortion. A guest's move off its site may be false too. Orbitals are Kohn–Sham ones at the supercell's one k-point, which misses the band edges, and count from that functional's own valence-band top with no correction for the cell's charge, so they aren't transition levels. The nearest atoms needn't all be bonded.", "host_band_edges_on_r²SCAN's_structure_with_the_mean_potentials_aligned": {"r²SCAN": {"valence_band_top_eV": 0.0, "conduction_band_bottom_eV": 1.58}, "HSE06": {"valence_band_top_eV": -0.42, "conduction_band_bottom_eV": 1.85}}, "host_static_permittivity_in_r²SCAN_principal_values": [33.6, 38.1, 57.0], "r²SCAN": {"moments_and_shares": "within VASP's atomic spheres", "by_charge": {"+1": {"no_atom_moved_in_this_functional": true, "nearest_atoms_Å": {"N": [2.38, 2.39, 2.39, 2.39, 2.58, 2.58, 2.74], "Ta": [2.92, 2.93]}, "largest_move_of_a_host_atom_Å": 0.07, "the_cell's_moment_μB": 0, "highest_filled_orbital": {"eV": -0.26, "percent_on_the_guest": 0}, "lowest_empty_orbital": {"eV": 2.08, "percent_on_the_guest": 0}}}}, "HSE06": {"moments_and_shares": "Hirshfeld's and Voronoi's, in our DFT code", "by_charge": {"+1": {"no_atom_moved_in_this_functional": true, "nearest_atoms_Å": {"N": [2.39, 2.39, 2.39, 2.4, 2.59, 2.59, 2.73], "Ta": [2.91, 2.92]}, "largest_move_of_a_host_atom_Å": 0.07, "the_cell's_moment_μB": 0, "highest_filled_orbital": {"eV": -0.28, "percent_on_the_guest": 0}, "lowest_empty_orbital": {"eV": 2.79, "percent_on_the_guest": 0}}}}, "DD-RSH-CAM": {"moments_and_shares": "Hirshfeld's and Voronoi's, in our DFT code", "by_charge": {"+1": {"no_atom_moved_in_this_functional": true, "nearest_atoms_Å": {"N": [2.39, 2.39, 2.39, 2.4, 2.59, 2.59, 2.73], "Ta": [2.91, 2.92]}, "largest_move_of_a_host_atom_Å": 0.07, "the_cell's_moment_μB": 0, "highest_filled_orbital": {"eV": -0.28, "percent_on_the_guest": 0}, "lowest_empty_orbital": {"eV": 2.83, "percent_on_the_guest": 0}}}}}, "structure": {"host": {"relaxed_in": "r²SCAN", "relaxed_by": "our DFT code", "cell": {"a": 3.872, "b": 10.262, "c": 10.298}, "sites": [["Ta", "4c", 0, 0.1966, 0.25], ["Ta", "8f", 0, 0.1334, 0.56], ["N", "4c", 0, 0.763, 0.25], ["N", "8f", 0, 0.047, 0.1187], ["N", "8f", 0, 0.3079, 0.0741]], "starting_structure": "a measured one from the Crystallography Open Database"}, "defect_in_r²SCAN": {"supercell_vectors_Å": [[0.0, -10.262, 0.0], [0.0, 0.0, 10.298], [-9.681, -5.131, 0.0]], "the_16_nearest_atoms_from_the_guest_by_charge_Å": {"+1": [["N", -1.89, 0.56, 1.34], ["N", -1.9, 0.56, -1.34], ["N", 1.9, 0.56, 1.34], ["N", 1.9, 0.56, -1.34], ["N", 0.0, -1.86, -1.79], ["N", 0.0, -1.86, 1.79], ["N", 0.0, 2.74, 0.0], ["Ta", 1.98, 2.15, 0.0], ["Ta", -2.0, 2.15, 0.0], ["N", 1.92, -2.35, 0.0], ["N", -1.93, -2.36, 0.0], ["Ta", -1.95, -1.3, -1.99], ["Ta", -0.01, -3.08, 0.0], ["Ta", -1.95, -1.3, 1.99], ["Ta", 1.96, -1.3, -1.99], ["Ta", 1.96, -1.3, 1.99]]}}}, "notes": {"on all the methods": ["Charges from +1 to −1 were calculated, in a supercell of 80 atoms whose images lie 10.3 Å apart. There, at one mean-value k-point, away from Γ, VASP relaxed 18 defect structures with PBEsol, and then, with r²SCAN, the best at each charge that the defect held. A relaxation stops, often at its first step in the second functional, once it is predicted to gain under 4 meV more in the first or 8 meV in the second (16 after its first step), and that gain is counted. One that runs out of steps may have up to 50 meV left. The size correction (after Kumagai and Oba) uses a static permittivity of 34 to 57 by axis. Of the structures in PBEsol, 4 began from random places, at a charge of +1. Where PBEsol left other forms near the best there, the lowest few were relaxed in r²SCAN too. That stage found no clearly lower state that is counted.", "Only its likeliest places and some random ones were calculated, so a lower one may have been missed.", "A guest that takes a host atom's site, and leaves that atom between the others, can count as this defect too, but the search often misses such forms. The values aren't compared with those of the two as separate defects, which may cost less.", "Only the nearest neighbours are listed, so longer bonds may be left out.", "Every value leaves out spin–orbit coupling, which in r²SCAN hardly changes the host's gap.", "The host was relaxed with its symmetry kept. On a coarser k-mesh that both codes took, VASP's gap with the supercell's PAW files differs from our DFT code's in HSE06 by −0.074 eV (−3.2%), and in DD-RSH-CAM by −0.147 eV (−6.4%). The conduction-band bottom is set by our DFT code's gap, so depths below it from VASP's cells would change by as much against VASP's own.", "DD-RSH-CAM's share of exact exchange comes from the electronic permittivity in r²SCAN, and wasn't made self-consistent. Fitted to the screening in the random-phase approximation on r²SCAN's bands, its inverse range is 1.43 Å⁻¹.", "The search can still miss a lower structure. In 91 settled defects of a random sample, twelve further random starting structures at each charge that they held lowered the least energy at some Fermi level by over 0.1 eV in 11, in r²SCAN's first supercell. The median of those falls was 0.4 eV (17% of the gap), and the largest 1.9 eV. Counting unstable charges too, 27 of 424 states fell by over 0.1 eV. This record's values include no such further random structures.", "To scale any error here, 0.1 eV is 4.4% of this crystal's gap in HSE06. The tests and other runs of ours that the methods' notes cite mostly used earlier builds of the programs."], "on r²SCAN": ["Aligned by the mean electrostatic potential, HSE06's valence-band top lies 0.42 eV below r²SCAN's, and its conduction-band bottom 0.26 eV above r²SCAN's, whose gap is 1.58 eV with the supercell's settings. Unless it is said below, a deep level stays put while those edges move, so its depth changes by that edge's shift.", "With r²SCAN, VASP also relaxed the states that are stable or nearly so in a larger supercell, of 160 atoms whose images lie 12.9 Å apart, and corrected them likewise. That changed their energies by −0.02 eV at +1. The results include those changes, while the structures are the first cell's. Any other charge takes the change of the nearest one that was repeated. Counting from the valence-band top, the first cell alone gave (+1/0) shallow, under 0.01 eV from the conduction-band bottom by a hydrogen-like model.", "The level (+1/0) is shallow: no deeper state of its electron was found by a search that began in PBEsol, and a hydrogen-like model with a calculated band mass of 0.46 free-electron masses binds it by under 0.01 eV.", "At a charge of +1, it has 7 N at 2.38 to 2.74 Å.", "By these energies the crystal can't form from N₂ at 1000 K and 1 bar (−1.03 eV for N), so the growth that needs the least of that gas is taken, whether or not it is the best. From its element at 0 K, whatever else that would form, it costs 0.72 eV less.", "With the Fermi level less than 1.91 eV above the valence-band top its energy is below zero, so it would form until it had pushed the Fermi level back.", "The chemical potentials rest on energies at 0 K in r²SCAN, by our DFT code, of the elements, the host and any competing phases, each relaxed within its symmetry and searched for lower magnetic states in small cells. Those phases were picked from lists of known and predicted crystals by earlier calculations and learned potentials' estimates, so one may have been missed. Unmeasured cells that seem to be only the host with a little of the guest weren't counted."], "on HSE06": ["Our DFT code then relaxed the perfect cell and two of the defect's structures in HSE06, on the same lattice. The perfect cell's atoms moved by up to 0.01 Å, which gained 0.03 eV, and the defect's structures were given the same moves beforehand. The valence-band top and the gap of 2.27 eV are HSE06's by our DFT code for the crystal's own cell, whose atoms were relaxed likewise, but on a k-mesh and with its symmetry kept. That hardly changed the gap.", "At each structure's end our DFT code searched for a lower electronic state, with the net spin free. The atoms were held in that search, so it can miss a state that is lower only once they have moved. For the states that count it found none more than 0.03 eV lower.", "With r²SCAN, VASP also relaxed the states that are stable or nearly so in a larger supercell, of 160 atoms whose images lie 12.9 Å apart, and corrected them likewise. That changed their energies by −0.02 eV at +1. HSE06 wasn't run in that cell, and its energies at those charges are given the same changes. Any other charge takes the change of the nearest one that was repeated.", "As the Fermi level rises through the gap, the defect's charge goes from +1 to 0. (+1/0) is shallow: no deeper state of its electron was found, and a hydrogen-like model with a calculated band mass of 0.46 free-electron masses binds it by under 0.01 eV. No negative state was found to be stable in the gap.", "Counting from the valence-band top, the study from r²SCAN's energies, in the same gap, has (+1/0) shallow, under 0.01 eV from the conduction-band bottom by a hydrogen-like model.", "At a charge of +1, it has 7 N at 2.39 to 2.73 Å and 1 Ta at 2.91 Å.", "In HSE06 some of the charge is in a band at a charge of 0, so that state is left out.", "The defect's own relaxation in HSE06 gained 0.00 eV at +1.", "These further numbers aren't settled. A state at a charge of 0 isn't counted, since some of the charge is in a band. If it is counted, then by HSE06's own states, at +1 and 0, (+1/0) lies 0.33 eV inside the conduction band. The energy of so spread an electron depends on the cell. At its one k-point, the perfect crystal's lowest empty level lies 0.55 eV above the conduction-band bottom, and the electron gains up to 0.13 eV by exchange with itself.", "A shallow level's depth isn't the hybrid's own, since the model takes the mass and permittivity that the study in r²SCAN used."], "on DD-RSH-CAM": ["Our DFT code then relaxed the perfect cell and two of the defect's structures in DD-RSH-CAM, on the same lattice. The perfect cell's atoms moved by up to 0.01 Å, which gained 0.04 eV, and the defect's structures were given the same moves beforehand. The valence-band top and the gap of 2.31 eV are DD-RSH-CAM's by our DFT code for the crystal's own cell, whose atoms were relaxed likewise, but on a k-mesh and with its symmetry kept. That widened the gap by 0.01 eV. DD-RSH-CAM's share of exact exchange falls from 100% at short range to 11% at long range, which is the inverse of the crystal's electronic permittivity, and is half way between at 0.3 Å. Where a band edge is made of d levels whose shell isn't full, DD-RSH-CAM's gap can be far too wide: by 1 to 3 eV in the monoxides from MnO to NiO (Liu et al., 2020, J. Phys.: Condens. Matter 32, 015502). In our tests it is 0.7 eV too wide in TiO₂, whose shell is empty, and in LiCoO₂, whose cobalt has no moment, it is 6.5 eV where HSE06 gives 4.2.", "At each structure's end our DFT code searched for a lower electronic state, with the net spin free. The atoms were held in that search, so it can miss a state that is lower only once they have moved. For the states that count it found none more than 0.03 eV lower.", "With r²SCAN, VASP also relaxed the states that are stable or nearly so in a larger supercell, of 160 atoms whose images lie 12.9 Å apart, and corrected them likewise. That changed their energies by −0.02 eV at +1. DD-RSH-CAM wasn't run in that cell, and its energies at those charges are given the same changes. Any other charge takes the change of the nearest one that was repeated.", "As the Fermi level rises through the gap, the defect's charge goes from +1 to 0. (+1/0) is shallow: no deeper state of its electron was found, and a hydrogen-like model with a calculated band mass of 0.46 free-electron masses binds it by under 0.01 eV. No negative state was found to be stable in the gap.", "Counting from the valence-band top, the study from r²SCAN's energies, in HSE06's gap of 2.3 eV, has (+1/0) shallow, under 0.01 eV from the conduction-band bottom by a hydrogen-like model.", "At a charge of +1, it has 7 N at 2.39 to 2.73 Å and 2 Ta at 2.92 Å.", "In DD-RSH-CAM some of the charge is in a band at a charge of 0, so that state is left out.", "The defect's own relaxation in DD-RSH-CAM gained 0.00 eV at +1.", "These further numbers aren't settled. A state at a charge of 0 isn't counted, since some of the charge is in a band. If it is counted, then by DD-RSH-CAM's own states, at +1 and 0, (+1/0) lies 0.26 eV inside the conduction band. The energy of so spread an electron depends on the cell. At its one k-point, the perfect crystal's lowest empty level lies 0.55 eV above the conduction-band bottom, and the electron gains up to 0.19 eV by exchange with itself.", "A shallow level's depth isn't the hybrid's own, since the model takes the mass and permittivity that the study in r²SCAN used."]}, "run_times": ["HSE06 single point, with a search for lower states, in our DFT code (80 atoms): 908 s on 8 vCPUs (Intel Xeon).", "HSE06 relaxation, with a search for lower states, in our DFT code, 3 runs (80 to 81 atoms): 572 to 1,654 s each on 8 vCPUs (AMD EPYC, Intel Xeon).", "HSE06 band edges of the host in our DFT code (16 atoms): 33 s on 16 vCPUs (AMD EPYC).", "HSE06 relaxation of the host's own cell in our DFT code (16 atoms): 104 s on 8 vCPUs (AMD EPYC).", "HSE06 band edges of the host in our DFT code (16 atoms): 78 s on 8 vCPUs (AMD EPYC).", "DD-RSH-CAM single point, with a search for lower states, in our DFT code (80 atoms): 1,147 s on 8 vCPUs (AMD EPYC).", "DD-RSH-CAM relaxation, with a search for lower states, in our DFT code, 3 runs (80 to 81 atoms): 620 to 2,465 s each on 8 vCPUs (AMD EPYC).", "DD-RSH-CAM band edges of the host in our DFT code (16 atoms): 43 s on 16 vCPUs (AMD EPYC).", "DD-RSH-CAM relaxation of the host's own cell in our DFT code (16 atoms): 138 s on 8 vCPUs (AMD EPYC).", "DD-RSH-CAM band edges of the host in our DFT code (16 atoms): 245 s on 8 vCPUs (Intel Xeon).", "HSE06 single point of a reference in our DFT code (1 atoms): 16 s on 8 vCPUs (AMD EPYC).", "r²SCAN single point, with a search for lower states, in our DFT code, 2 runs (80 to 81 atoms): 78 to 110 s each on 8 vCPUs (AMD EPYC, Intel Xeon).", "r²SCAN single point of a reference in our DFT code (1 atoms): 2 s on 8 vCPUs (AMD EPYC)."]}